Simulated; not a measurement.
{"formula": "PuGa6", "space_group": "P4/nbm", "property": "surface energy and work function", "of": {"face": "(0 0 1)", "termination": "2 Ga, with Ga at 1.43 Å beneath it as cut"}, "method": {"name": "r²SCAN on a slab", "program": "dft"}, "notes": ["The cut breaks 11.3 Ga–Ga (2.47 Å) bonds per nm², for the two new faces together.", "The slab is bare and stoichiometric. A learned potential (PET-OMat) chose its cut and starting positions, from which r²SCAN relaxed it.", "The values leave out spin–orbit coupling.", "The remaining notes are on the crystal's structure and ground state.", "A partly filled 5f shell has several states in r²SCAN, and a calculation can end in one that is up to 0.1 eV per atom above the lowest, with another gap and another ranking of the magnetic orders. In our tests, r²SCAN's volumes for metals with moments on plutonium ran from 6% too small to 10% too large.", "The ground state's moments on plutonium are the spins alone, without the orbital moments that spin–orbit coupling brings. The real moments on plutonium, and their order, may be quite different, and in many such metals they vanish.", "DFT can miss strong correlation in the 5f bands of plutonium, so the real states at the Fermi level may be quite different.", "r²SCAN can give a metal moments that are too large, or that the real one lacks, and can choose the wrong order."], "caution": "Some of these results are doubtful; see the notes after them.", "structure": {"origin_choice": 2, "cell": {"a": 5.944, "c": 7.66}, "sites": [["Pu", "2c", 0.75, 0.25, 0], ["Ga", "4g", 0.25, 0.25, 0.1583], ["Ga", "8m", 0.0424, 0.9576, 0.3456]], "relaxed_in": "r²SCAN", "starting_structure": "a measured one from the Crystallography Open Database", "slab": {"atoms": 28, "thickness_A": 15.3, "surface_cell": {"a": 5.94, "b": 5.94, "gamma": 90.0}}}, "values": {"surface_energy_J_per_m2": null, "work_function_eV": null}, "ground_state": {"method": "r²SCAN", "program": "dft", "energy_above_hull_meV_per_atom": 0, "magnetic_order": "antiferromagnetic"}, "notes_on_the_results": {"notes": ["More than 3.5 Å below the face, neighbouring atoms move 0.7 Å against each other as the slab relaxes, so it may no longer be a piece of this crystal. So its figures are unreliable, and none is given as a value."], "on_the_method": {"known_error": "None applies, since it gives no value."}}, "run_times": {"this_property": ["The learned potential PET-OMat, first guess at the structure, which DFT may not use (14 atoms): 9 s on 4 vCPUs (Intel Xeon).", "The learned potential PET-OMat, screening and relaxations of candidate slabs, 3 runs (at most 96 atoms): from 92 s (1 face) to 8.3 min (12 faces) on 16 vCPUs (AMD EPYC), summing to 12 min.", "r²SCAN relaxation in a fixed cell, with its SCF unconverged, 4 runs (spin-polarised, cell with vacuum): from 36 min (28 atoms, 35 k-points) to 2.3 h (56 atoms, 21 k-points) on 16 vCPUs (Intel Xeon), summing to 5.4 h.", "r²SCAN relaxation in a fixed cell, out of memory (56 atoms, 21 k-points, spin-polarised, cell with vacuum): 5 s on 32 vCPUs (Intel Xeon).", "r²SCAN relaxation in a fixed cell (28 atoms, 49 k-points, spin-polarised, cell with vacuum, 7 steps): 22 min on 16 vCPUs (Intel Xeon).", "r²SCAN relaxation in a fixed cell, 2 runs (spin-polarised, cell with vacuum, 6 steps): 2.5 h (28 atoms, 35 k-points) and 4.4 h (56 atoms, 21 k-points) on 32 vCPUs (Intel Xeon).", "r²SCAN single point, 4 runs (spin-polarised): from 6.8 min (28 atoms, 100 k-points, cell with vacuum) to 40 min (28 atoms, 440 k-points) on 16 vCPUs (Intel Xeon), summing to 64 min.", "r²SCAN single point, 2 runs (spin-polarised, cell with vacuum): 97 min (56 atoms, 40 k-points) and 2.6 h (28 atoms, 80 k-points) on 32 vCPUs (Intel Xeon).", "r²SCAN single point, with its SCF unconverged (28 atoms, 80 k-points, spin-polarised, cell with vacuum): 30 min on 16 vCPUs (AMD EPYC).", "r²SCAN single point, with its SCF unconverged (56 atoms, 40 k-points, spin-polarised, cell with vacuum): 89 min on 32 vCPUs (Intel Xeon).", "r²SCAN single point, out of memory (56 atoms, 40 k-points, spin-polarised, cell with vacuum): 3 s on 32 vCPUs (Intel Xeon).", "Together these used 522 vCPU-hours.", "These runs were for 4 cuts of its faces together."]}}